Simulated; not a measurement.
{"formula": "SrIr3Si2", "space_group": "Imma", "property": "relaxed structure and formation energy", "method": {"name": "r²SCAN", "program": "our DFT code", "known_error": "On alloys and other crystals with few anions or none in our tests, it missed measured formation enthalpies by 0.05 eV per atom and volumes by 1.5% on average. Its competing phases and elements may have used any of our builds. Put on one zero, their energies agreed within 0.13 meV per atom in nine of ten, but about one magnetic run in fifty ended in another state."}, "notes": ["A learned potential took the relaxation's first steps, and DFT finished it. No distortion of lower symmetry was looked for, except any that an order of spins or orbitals brings, so the crystal may be unstable against one.", "The values with spin–orbit coupling rest on a further run, with no atom moved. All the others leave it out. In our tests on six compounds, our DFT code and VASP differed by 0.01 eV per atom on average in the coupling's effect on the formation energy.", "The hull is built from a list of measured and predicted phases of these elements, in the same method. Most of those were relaxed by a learned potential and then loosely by DFT, which in a few left the potential's cell as it was.", "In our tests the cohesive energies of 22 transition metals missed by 0.4 eV per atom on average, and a compound carries its elements' errors in proportion.", "The states at the Fermi level are averaged over about 0.1 eV.", "A label such as Ir1 counts that element's sites, in the structure's order.", "The formation energy is relative to fcc Sr (ferromagnetic in r²SCAN, unlike the real metal; the moments lower that metal by about 8 meV per Sr atom), fcc Ir and diamond Si."], "structure": {"cell": {"a": 7.093, "b": 9.892, "c": 5.685}, "sites": [["Sr", "4e", 0, 0.25, 0.7311], ["Ir", "4c", 0.25, 0.25, 0.25], ["Ir", "8f", 0.28, 0, 0], ["Si", "8h", 0, 0.0786, 0.204]], "relaxed_in": "r²SCAN", "before_relaxation": {"source": "a calculated one, made by putting other elements into a structure from the Materials Project or the Crystallography Open Database and relaxing it with the learned potential PET-OMat", "space_group": "Imma", "cell": {"a": 7.14, "b": 9.969, "c": 5.725}, "sites": [["Sr", "4e", 0, 0.25, 0.7338], ["Ir", "4c", 0.25, 0.25, 0.25], ["Ir", "8f", 0.2777, 0, 0], ["Si", "8h", 0, 0.0794, 0.2089]]}}, "values": {"formation_energy_eV_per_atom": -0.842, "energy_above_hull_meV_per_atom": 0, "cohesive_energy_eV_per_atom": 6.26, "band_gap_eV": 0.0, "states_at_fermi_level_per_eV_per_atom": 0.29, "unenhanced_sommerfeld_coefficient_mJ_per_K2_per_mol_of_atoms": 0.68, "density_g_per_cm3": 12.0, "volume_Å3_per_atom": 16.62, "magnetic_order": "none", "formation_energy_with_spin_orbit_eV_per_atom": -0.816, "band_gap_with_spin_orbit_eV": 0.0, "states_at_fermi_level_with_spin_orbit_per_eV_per_atom": 0.32, "dimensions_of_bonding": 3, "is_polar": false, "nearest_neighbours_Å": {"Ir–Si": 2.42, "Sr–Si": 3.18}, "neighbours": {"Sr": "6 Si (2 at 3.18, 2 at 3.27 and 2 at 3.44 Å), 12 Ir at 3.21 to 3.52 Å and 2 Sr at 3.55 Å", "Ir1": "4 Si at 2.47 Å, 4 Ir at 2.86 Å and 4 Sr (2 at 3.26 and 2 at 3.44 Å)", "Ir2": "4 Si (2 at 2.42 and 2 at 2.43 Å), 5 Ir (2 at 2.86, 2 at 2.87 and 1 at 3.12 Å) and 4 Sr (2 at 3.21 and 2 at 3.52 Å)", "Si": "6 Ir (2 at 2.42, 2 at 2.43 and 2 at 2.47 Å), 2 Si at 2.79 and 3.39 Å and 3 Sr (1 at 3.18, 1 at 3.27 and 1 at 3.44 Å)"}, "lowest_mixture_of_other_formulas": [{"formula": "SrIr2Si2", "space_group": "I4/mmm", "share_of_atoms": 0.469, "formation_energy_eV_per_atom": -0.959, "structure_is_by_analogy": true}, {"formula": "Sr2Ir12Si7", "space_group": "P-3", "share_of_atoms": 0.438, "formation_energy_eV_per_atom": -0.735, "structure_is_by_analogy": true}, {"formula": "SrIr2", "space_group": "P4_132", "share_of_atoms": 0.094, "formation_energy_eV_per_atom": -0.379, "structure_is_from": "our own calculations"}], "energy_above_that_mixture_meV_per_atom": -36}, "notes_on_the_results": {"notes": ["Another structure of this formula, one from OQMD in space group P6/mmm, lies 22 meV per atom above the crystal.", "The relaxed crystal is itself among the listed phases, one built by analogy with a form of PrIr₃Si₂.", "No lower state came from starting with parallel spins.", "Its electrons could fill whole bands, but these overlap the next by at least 1.42 eV."]}, "run_times": {"relaxation_and_ground_state": ["The learned potential PET-MAD, first guess at the structure, which DFT may not use (12 atoms): 12 s on 4 vCPUs (AMD EPYC).", "Our DFT code, r²SCAN single point, 4 runs (12 atoms): from 10 s (160 k-points, light settings) to 18 s (160 k-points, spin-polarised, light settings) on 4 vCPUs (AMD EPYC), summing to 59 s.", "Our DFT code, r²SCAN single point (12 atoms, 576 k-points): 9 s on 16 vCPUs (AMD EPYC).", "Our DFT code, r²SCAN relaxation, 2 runs (12 atoms, 5 steps): 15 s (192 k-points) and 20 s (576 k-points) on 16 vCPUs (AMD EPYC).", "Our DFT code, r²SCAN single point with band energies (12 atoms, 240 k-points, bands at 188 k-points): 14 s on 16 vCPUs (AMD EPYC).", "Our DFT code, r²SCAN single point with density of states (12 atoms, 5×5×5 k-mesh, 10×10×10 k-mesh for the density of states): 10 s on 16 vCPUs (AMD EPYC).", "Our DFT code, r²SCAN+SOC single point with density of states (12 atoms, 5×5×5 k-mesh, 10×10×10 k-mesh for the density of states): 42 s on 16 vCPUs (AMD EPYC).", "Together these used 34 vCPU-minutes."]}}